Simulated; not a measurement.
{"formula": "Sr3Ga4", "space_group": "Immm", "property": "orbital make-up of the electronic states", "method": {"name": "r²SCAN, with Löwdin's projections of the states", "program": "our DFT code", "known_error": "In our tests on 61 crystals, our DFT code and VASP agreed within 0.05 eV on a centre and 1 point on a share nine times in ten, but another choice of orbitals often changes a share by 10 to 60% of itself, and typically moves a centre by 0.1 eV, or by 0.3 for an early metal's d and 0.7 for a metal's p."}, "notes": ["Our DFT code projects the states on free atoms' orbitals, made orthogonal by Löwdin's method, and our own script averages over energy, so counts and shares are approximate.", "A shell's centre is the mean energy of the middle 80% of its filled states, over all its element's atoms, and its marks are the means around their 10% and 90% points. Its count includes its share of the bonds, so a formally empty shell has one too.", "Energies are from the Fermi level, and states are counted down to −17 eV. A shell may have gaps between its marks, so its centre is a mean and needn't be a level. Weight in a distant band can pull a mark far out, and the centre too.", "Densities of states are of both spins, and are converged to about 5%, except beside narrow peaks and in dips. Those at the Fermi level are averaged over about 0.1 eV, so beside a steep edge they take in its tail.", "The rest of the states lies in shells that aren't named, such as most elements' outer s, or in no orbital, as between the atoms. Most metals' empty p shells aren't projected on, so their neighbours' counts and shares take in part of that weight.", "The empty d shell of Sr is projected on for the shares, and not for the counts.", "The d shell of Sr is wide enough to take in part of the neighbours' states, so its weight at the Fermi level can be too high."], "structure": {"cell": {"a": 4.363, "b": 4.769, "c": 19.4}, "sites": [["Sr", "2a", 0, 0, 0], ["Sr", "4j", 0.5, 0, 0.1827], ["Ga", "4i", 0, 0, 0.4352], ["Ga", "4j", 0.5, 0, 0.3677]], "relaxed_in": "r²SCAN", "starting_structure": "a calculated one from the Alexandria database"}, "values": {"filled_shells": {"Ga 4s": {"electrons_per_atom": 1.2, "centre_eV": -6.06, "lower_mark_eV": -8.2, "upper_mark_eV": -2.6}, "Ga 4p": {"electrons_per_atom": 2.7, "centre_eV": -1.71, "lower_mark_eV": -5.8, "upper_mark_eV": -0.3}}, "states_at_the_fermi_level_per_eV_per_atom": 0.59, "mean_states_per_eV_per_atom_in_ranges_from_the_fermi_level": {"−1.5 to 0 eV": 0.67, "−0.3 to 0 eV": 0.68, "0 to 0.3 eV": 0.49, "0 to 1.5 eV": 0.47}, "shares_at_the_fermi_level_percent": {"Ga 4p": 61, "Sr 4d": 34, "Ga 4s": 1, "the rest": 4}, "states_at_the_fermi_level_per_eV_per_atom_of_its_element": {"Sr 4d": 0.48, "Ga 4s": 0.006, "Ga 4p": 0.63}}, "ground_state": {"method": "r²SCAN", "program": "our DFT code", "energy_above_hull_meV_per_atom": 13, "magnetic_order": "none"}, "notes_on_the_results": {"notes": ["Within 1.5 eV of the Fermi level the density of states, per eV and atom and averaged over about 0.1 eV, is highest (0.99) at −0.55 eV. It stays above half of that from −0.93 to +0.13 eV. Within 1.5 eV of the Fermi level it is lowest (0.32) at +0.75 eV."]}, "run_times": {"this_property": ["Our DFT code, r²SCAN single point with density of states, 2 runs (7 atoms, 8×8×8 k-mesh, 16×16×16 k-mesh for the density of states): 39 s each on 16 vCPUs (AMD EPYC).", "Of these, the runs added for the analysis of the shells (methods run: r²SCAN) used 10 vCPU-minutes.", "Of these, the runs added for the analysis of the Fermi level (methods run: r²SCAN) used 10 vCPU-minutes.", "A calculation may also rest on runs that weren't added for it."]}}